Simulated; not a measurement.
{"formula": "MgZrTeO6", "space_group": "P-31c", "property": "band gap", "method": {"name": "HSE06, without phonons or spin–orbit coupling, but for the values that name the coupling", "program": "dft", "known_error": "In our tests on crystals other than halides to which it gave 4 to 6 eV, HSE06 missed 14 measured band gaps by 0.4 eV on average, nearly always too narrow, and 28 edges of absorption by as much, either way."}, "notes": ["The change that spin–orbit coupling makes to the gap is from HSE06 made self-consistent with it."], "values": {"band_gap_eV": 4.75, "gap_type": "direct", "valence_top_at": "Γ", "conduction_bottom_at": "Γ", "least_direct_gap_eV": 4.75, "band_gap_with_spin_orbit_eV": 4.76, "least_direct_gap_with_spin_orbit_eV": 4.76}, "structure": {"cell": {"a": 5.279, "c": 8.945}, "sites": [["Mg", "2b", 0, 0, 0], ["Zr", "2c", "1/3", "2/3", 0.25], ["Te", "2d", "2/3", "1/3", 0.25], ["O", "12i", 0.0252, 0.3624, 0.6321]], "relaxed_in": "r²SCAN", "starting_structure": "a calculated one from the Alexandria database"}, "ground_state": {"method": "r²SCAN", "program": "dft", "energy_above_hull_meV_per_atom": 115, "band_gap_eV": 3.63, "band_gap_with_spin_orbit_eV": 3.64, "magnetic_order": "none"}, "run_times": {"this_property": ["HSE06 single point with band energies, 2 runs (18 atoms): 14 s (24 k-points, bands at 4 k-points) and 16 s (32 k-points, bands at 1 k-point) on 16 vCPUs (AMD EPYC).", "HSE06+SOC single point with band energies (18 atoms, 32 k-points, bands at 1 k-point): 61 s on 32 vCPUs (AMD EPYC).", "Together these used 41 vCPU-minutes."]}}